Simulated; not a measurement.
{"formula": "AuSnTe", "space_group": "P2_13", "property": "vacancy", "of": {"defect": "Te vacancy", "charge": 0}, "method": {"name": "r²SCAN+rVV10 supercell, relaxed in a fixed cell", "program": "dft", "known_error": "In 25 pure metals the vacancy's energy was 0.3 eV from the measured one on average and up to 1.1 eV off; no alloy or metallic compound was checked, and of magnetic compounds only two oxides, whose O vacancies were 0.3 and 0.9 eV too high."}, "notes": ["It is in a supercell of 48 atoms that repeats every 11.7 Å.", "Its cell was run without spin, so no moment was looked for.", "In the compound the chemical potential of Te is at most its element's, and wherever it is lower, the vacancy costs less by as much.", "The values leave out spin–orbit coupling."], "caution": "The crystal's structure or ground state is in some doubt; see the notes after the results.", "values": {"formation_energy_with_its_atom_put_in_its_element_eV": 1.5, "the_same_with_no_atom_moved_eV": 1.71, "element_as": "trigonal Te (space group P3_121)", "change_of_net_moment_muB": null}, "structure": {"cell": {"a": 6.768}, "sites": [["Au", "4a", 0.259, 0.259, 0.259], ["Sn", "4a", 0.8714, 0.8714, 0.8714], ["Te", "4a", 0.6219, 0.6219, 0.6219]], "relaxed_in": "r²SCAN+rVV10", "starting_structure": "a guess, made by putting other elements into another crystal's structure, and relaxing or resizing it with learned potentials"}, "ground_state": {"method": "r²SCAN+rVV10", "program": "dft", "energy_above_hull_meV_per_atom": 0, "magnetic_order": "none"}, "notes_on_the_results": {"notes": ["Relaxing moves the nearest atoms: 3 Au by 0.09 Å outwards; 1 Sn by 0.50 Å inwards.", "A learned potential (PET-OMat) gave DFT its first guess. It also pushed the atoms around this vacancy to look for other minima, and the lowest that it reached in that way led DFT to a higher form. From the undistorted crystal, DFT reached the same energy. Also relaxed: the same site from a pushed guess, 0.41 eV higher (its largest move is Au's 2.76 Å and its shortest new contact is Au–Sn at 2.72 Å). That comparison is only on the relaxation's coarser k-points.", "The remaining notes are on the crystal's structure and ground state.", "Learned potentials relaxed some other structures of this formula and put them higher, and DFT didn't calculate them, so one may still be lower."]}, "run_times": {"this_property": ["The learned potential PET-OMat, relaxations of a supercell with a vacancy (47 atoms, 1 defect position): 45 s on 16 vCPUs (AMD EPYC).", "r²SCAN+rVV10 relaxation in a fixed cell, 4 runs (3×3×3 k-mesh): from 56 s to 86 s (both of those: 47 atoms, 6 steps) on 16 vCPUs, summing to 4.8 min.", "r²SCAN+rVV10 single point, 3 runs: from 17 s (12 atoms, 500 k-points) to 3.1 min (47 atoms, 5×5×5 k-mesh) on 16 vCPUs (Intel Xeon), summing to 4.2 min.", "r²SCAN+rVV10 single point (12 atoms, 108 k-points): 16 s on 4 vCPUs (Intel Xeon).", "Together these used 2.6 vCPU-hours.", "Its runs, timed or not, include those on the perfect crystal, but not any shared ones behind its element's energy."]}}